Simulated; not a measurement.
{"formula": "Li3Mg2RuO6", "space_group": "C2/m", "property": "band gap", "method": {"name": "HSE06, without phonons or spin–orbit coupling", "program": "dft", "known_error": "In our one test on a magnet of a 4d or 5d metal HSE06's gap was about 2 eV wider than the measured one, and in 44 magnetic insulators of 3d metals it missed by 0.7 eV on average."}, "notes": ["Whether the gap is direct is judged in the zone of the magnetic cell, which is twice as large as the crystal's primitive cell and folds its bands.", "Excitations within a partly filled d shell can absorb light far below this gap.", "The remaining notes are on the crystal's structure and ground state.", "A non-collinear magnetic order, of which none was calculated, may be lower.", "r²SCAN can choose the wrong magnetic order, or give one to a crystal that really has none."], "caution": "The crystal's structure or ground state is in some doubt; see the notes after the results.", "values": {"band_gap_eV": 2.83, "gap_type": "indirect", "least_direct_gap_eV": 2.92}, "structure": {"cell": {"a": 5.128, "b": 8.882, "c": 5.101, "beta": 109.62}, "sites": [["Li", "2a", 0, 0, 0], ["Li", "4g", 0, 0.3383, 0], ["Mg", "4h", 0, 0.1669, 0.5], ["Ru", "2d", 0, 0.5, 0.5], ["O", "4i", 0.2585, 0, 0.7282], ["O", "8j", 0.2351, 0.3413, 0.7308]], "relaxed_in": "r²SCAN", "starting_structure": "a calculated one from the Alexandria database"}, "ground_state": {"method": "r²SCAN", "program": "dft", "energy_above_hull_meV_per_atom": 0, "band_gap_eV": 1.49, "magnetic_order": "antiferromagnetic"}, "notes_on_the_results": {"notes": ["The remaining notes are on the crystal's structure and ground state.", "The ground state leaves out spin–orbit coupling, which is strong on Ru, and can change or remove the moments, and with them the order and any gap."]}, "run_times": {"this_property": ["HSE06 single point with band energies (24 atoms, 32 k-points, bands at 2 k-points, spin-polarised): 58 s on 16 vCPUs (Intel Xeon)."]}}